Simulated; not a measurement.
{"formula": "Ti2MnCo3", "space_group": "Cmmm", "property": "Bader charges", "method": {"name": "r²SCAN, with Bader's analysis of the density", "program": "our DFT code", "known_error": "In our tests on over 100 crystals, our DFT code's and VASP's mean charges of an element differed by 0.01 e in the median, and by about 0.3 e at most, in perchlorates, where our DFT code's match a calculation with all the electrons."}, "notes": ["Sites are numbered by element in the order of the structure's list, and are given only where an element's atoms differ by 0.05 e or more.", "A Bader charge is not an oxidation state: in a salt it's usually smaller, and in an alloy it also counts how the atoms share the space.", "Our own script averages the atoms' charges, and gives any maximum of the density on a bond between two like atoms of a non-metal or metalloid to those atoms.", "Electrons between the atoms, as in an electride, count as an atom's unless the density has a maximum there.", "The remaining notes are on the crystal's structure and ground state.", "r²SCAN puts the magnetic metals Cr, Fe and Co too low in energy beside many of their compounds, so one that has been made can seem unstable, most of all where that element is among its competing phases.", "r²SCAN can give a metal moments that are too large, or that the real one lacks, and can choose the wrong order."], "values": {"mean_charges_e": {"Ti": 1.34, "Mn": 0.37, "Co": -1.02}, "charges_of_unlike_sites_e": {"Co1": -0.89, "Co2": -1.08}, "mean_basin_volumes_Å3": {"Ti": 9.6, "Mn": 11.9, "Co": 15.3}}, "structure": {"cell": {"a": 4.137, "b": 12.427, "c": 2.987}, "sites": [["Ti", "4i", 0, 0.3368, 0], ["Mn", "2a", 0, 0, 0], ["Co", "2c", 0.5, 0, 0.5], ["Co", "4j", 0, 0.1685, 0.5]], "relaxed_in": "r²SCAN", "starting_structure": "a calculated one from the Alexandria database"}, "ground_state": {"method": "r²SCAN", "program": "our DFT code", "energy_above_hull_meV_per_atom": 6, "magnetic_order": "ferromagnetic"}, "notes_on_the_results": {"notes": ["The remaining notes are on the crystal's structure and ground state.", "The crystal lies 6 meV per atom above another structure of this formula, one built by analogy with a form of Ti₂Co₃Ga, in space group P-3m1."]}, "run_times": {"this_property": ["Our DFT code, r²SCAN single point with Bader charges (6 atoms, 1,056 k-points, spin-polarised): 94 s on 4 vCPUs (AMD EPYC)."]}}